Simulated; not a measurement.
{"formula": "Sc4Ni2Pd", "space_group": "R-3m", "property": "optical response and colour of a metal", "method": {"name": "r²SCAN", "program": "dft", "known_error": "In our tests on 21 metals, its reflectance near 633 nm missed the measured one by 4 percentage points in the median, but by 19 to 28 in copper, TiN and AuAl₂, and in an earlier test by 38 in VN."}, "notes": ["The spectrum is that of independent particles, without local fields or spin–orbit coupling. The free electrons' damping isn't calculated, but taken as 0.1 eV. The transitions between bands are smeared by 0.1 eV, and their lifetimes, which would smooth peaks and dips, are left out.", "A reflectance is a flat surface's at normal incidence, and the colour is that of its mirror reflection in daylight. They and ε are means over polarisations. The film is free-standing and has that mean ε, and the sunlight is AM1.5G. The sphere is far smaller than the wavelength, and a value for a range is a mean over photon energy.", "These are the figures of the magnetic order that is given, and can change much with that order. The plasma energy and colour can be far off if the moments are false.", "The lowest plasmon is taken as the first energy at which ε₁ rises through zero with an ε₂ under 2, or under 5 if that zero is sharp. The strongest peak of energy loss can lie far higher. Over 8 eV ε₁ often grazes zero, so the plasmon can be many eV wide, and another zero could have counted. Its energy hasn't been tested against measurement."], "caution": "The crystal's structure or ground state is in some doubt; see the notes after the results.", "values": {"unscreened_plasma_energy_of_free_electrons_eV": 3.73, "polarisation_of_plasmon_and_onset": "none, as they are those of the mean ε", "lowest_plasmon_eV": 12.19, "interband_onset_eV": null, "reflectance_percent": {"450 nm": 42, "550 nm": 41, "633 nm": 49, "650 nm": 50}, "permittivity_at_633_nm": {"ε1": -1.7, "ε2": 12}, "interband_ε2": {"0.5 eV": 60, "0.75 eV": 52, "1 eV": 33, "1.25 eV": 20, "1.5 eV": 14, "2 eV": 11, "3 eV": 11, "5 eV": 9.5}, "plasmonic_quality_−ε1/ε2_at_633_nm": 0.14, "colour_CIELAB": {"L*": 71, "a*": 5, "b*": 1, "C*": 5}, "sunlight_absorbed_by_an_opaque_piece_percent": 45, "daylight_through_a_10_nm_film_percent": 38, "width_of_hyperbolic_range_eV": 0.0, "absorption_of_a_small_sphere_in_water_um2_per_um3": {"400 to 700 nm": 20, "700 to 1350 nm": 7.6}, "mean_interband_ε2_from_800_to_2500_nm": 34}, "structure": {"cell": {"a": 4.498, "c": 21.64}, "sites": [["Sc", "6c", 0, 0, 0.1293], ["Sc", "6c", 0, 0, 0.3808], ["Ni", "6c", 0, 0, 0.2538], ["Pd", "3a", 0, 0, 0]], "relaxed_in": "r²SCAN", "starting_structure": "a calculated one from the Alexandria database"}, "ground_state": {"method": "r²SCAN", "program": "dft", "energy_above_hull_meV_per_atom": 68, "magnetic_order": "ferromagnetic", "kind_of_order_is_decided_in_this_method": false}, "notes_on_the_results": {"notes": ["The mean ε₁ first rises through zero at 2.11 eV, but with an ε₂ of 11 that is too damped to count as a plasmon. The lowest zero that is sharp, or has little loss, is the plasmon at 12.19 eV.", "The mean ε₂ of the transitions between bands is already over 1 at 0.3 eV, the lowest energy that is looked at, so no onset is given. A clear window, in which it stays under 1 just above the plasmon, is looked for only where the plasmon lies under 5 eV.", "The absorption of a small sphere of it in water has no strong, clear peak between 0.5 and 5 eV, but rises to 57 μm² per μm³ by 5 eV. The sphere's plasmon needs ε₁ near −3.5 and a small ε₂.", "From 4.24 eV to 4.34 eV, ε₁ is negative for one polarisation and positive for another, and that is the widest of several such stretches. But to count as hyperbolic it has to be larger in size than ε₂ in both, and no such range is 0.05 eV wide. Within that stretch it comes nearest at 4.30 eV, where ε is −0.26 + 11i across c and 0.22 + 11i along c.", "The remaining notes are on the crystal's structure and ground state.", "The magnetic order is undecided, since the lowest states are too close to rank with confidence. DFT often gives a metal weak moments that the real one lacks, so this one's may not be real."]}, "run_times": {"this_property": ["r²SCAN single point with independent-particle optics (7 atoms, 864 k-points, 123 bands, k·p interpolation between the k-points, spin-polarised): 2.8 min on 4 vCPUs (AMD EPYC)."]}}